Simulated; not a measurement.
{"material": "amorphous Y₀.₆Ga₀.₄O₁.₅ on monolayer MoTe₂", "family": "amorphous insulators on monolayer channels", "design": {"channel": "MoTe2", "host": "Y", "guest": "Ga", "share": 0.4, "nitrogen": 0}, "what": "one periodic stack of amorphous Y₀.₆Ga₀.₄O₁.₅ and monolayer MoTe₂, with two interfaces", "formula": "Ga23Mo12Y35H8O91Te24", "method": "A stack is periodic, with one perfect trigonal prismatic sheet of 12 formula units between the two faces of a film of the insulator. The film was melted and quenched alone by the learned potential PET-MAD, with every mass set to 25 u, and four hydrogens on each face, which extra anions balance (two H₂O in an oxide). Restraints kept it within 21 Å, the anions apart, and each hydrogen on an anion near its face. That potential, with D3's dispersion, laid the sheet on the film and set the stack's height. Then r²SCAN+rVV10 relaxed its atoms for up to about eight steps at Γ, and r²SCAN at one other k-point lined up the sheet and the film's middle by the potentials at their atoms. The insulator's edges are medians over 6 cells of the glass alone, which PET-MAD quenched and r²SCAN relaxed. They are from PBE0 with 1/ε∞ of exact exchange, in one snapshot of PET-MAD's zero-point and 300 K vibrations. The sheet is cut from the 2H crystal, as r²SCAN+rVV10 relaxes that. Its edges are the free sheet's in HSE06, each moved as spin–orbit coupling moves r²SCAN's. The code is our DFT code, but for the crystal, the spin–orbit shifts and the glass's ε∞, which are VASP's.", "check_against_measurements": {"summary": "This method failed its check, against 20 barriers for holes by photoemission on MoS₂ and WS₂ of one or more layers. A change of insulator was 1.31 eV off (root mean square), where 0.5 was allowed and predicting no change gives 1.28. The values were 1.0 eV off, and the worst, one each of TiO₂ and ZnO, 2.5 eV. Three changes of channel on silica were 0.95 eV off, against 0.57. Six conduction edges by internal photoemission were from 0.4 eV too low to 1.4 eV too high. These figures are from before hydrogen was tethered to the anions in the melt. The channel's gap, which the barrier for electrons subtracts, is unchecked, as are the density, the permittivity and the bonds.", "properties": {}}, "caveats": ["The barriers rest on the dipoles of the film's faces, which the potential and the assumed amount of hydrogen set, and the standard errors leave that out. The potential feels no long-range field, and nothing keeps a film unpolarised. So a stack's barriers are for the film's middle, between faces whose own can differ by 2 eV. An insulator that is grown on a sheet may meet it quite differently, and its screening of the sheet's gap isn't included.", "A stack has a gap if r²SCAN gives it over 0.3 eV at its one k-point. The others are averaged in, and the mean is unsound if they are the majority.", "By our own rule, a cell is partly crystallised if its cations' strongest Bragg peak is over half a perfect crystal's. Glassy ones have 0.15 to 0.4 of it, and some lie between.", "The hybrid's gaps of these glasses can miss those of real films by about 2 eV either way. Silica's is 9.9 eV against a measured 8.9 (Afanas'ev and Stesmans, 2000).", "The quick quench leaves defects in some films, such as molecules of water, or silicon with under four anions."], "this_stack": {"electron_barrier_ev": 2.084, "hole_barrier_ev": 2.025, "r2scan_gap_at_one_k_point_ev": 1.472}, "mean_of_all_stacks": {"electron_barrier_ev": 1.876, "hole_barrier_ev": 2.233, "percent_with_a_gap": 100.0}, "partly_crystallised": false, "strongest_bragg_peak_of_the_cations": 0.298, "closest_pair_across_without_hydrogen": {"atoms": "Te–O", "angstrom": 3.07}, "hydrogens_on_no_anion": 0, "oxygens_with_two_or_more_hydrogens": 0, "quench_ps": 15.6, "structure_from_learned_potential": {"lattice_angstrom": [[12.271, 0.0, 0.0], [-6.135, 10.627, 0.0], [0.0, 0.0, 25.615]], "sites_fractional": [["Mo", 0.1967, 0.6867, 0.0633], ["Te", 0.8603, 0.3512, 0.9935], ["Te", 0.8607, 0.3515, 0.1347], ["Mo", 0.3617, 0.0172, 0.062], ["Te", 0.0279, 0.6819, 0.9925], ["Te", 0.0312, 0.6861, 0.1326], ["Mo", 0.1939, 0.1864, 0.0623], ["Te", 0.8578, 0.8498, 0.9943], ["Te", 0.8643, 0.8529, 0.1326], ["Mo", 0.3657, 0.5176, 0.0658], ["Te", 0.024, 0.1844, 0.9937], ["Te", 0.0288, 0.1856, 0.1338], ["Mo", 0.5279, 0.8508, 0.0649], ["Te", 0.1996, 0.5176, 0.9972], ["Te", 0.1961, 0.519, 0.1334], ["Mo", 0.5279, 0.3504, 0.064], ["Te", 0.1939, 0.0192, 0.9919], ["Te", 0.1947, 0.0187, 0.131], ["Mo", 0.6946, 0.6828, 0.0649], ["Te", 0.3634, 0.3533, 0.9936], ["Te", 0.3601, 0.3475, 0.1344], ["Mo", 0.8606, 0.0189, 0.0644], ["Te", 0.5292, 0.6838, 0.9949], ["Te", 0.5301, 0.6852, 0.136], ["Mo", 0.6951, 0.185, 0.064], ["Te", 0.3634, 0.8502, 0.9929], ["Te", 0.3606, 0.8524, 0.134], ["Mo", 0.8623, 0.518, 0.064], ["Te", 0.5295, 0.1854, 0.9932], ["Te", 0.5259, 0.1818, 0.1333], ["Mo", 0.0281, 0.8503, 0.062], ["Te", 0.6948, 0.5172, 0.9941], ["Te", 0.6949, 0.5155, 0.1346], ["Mo", 0.0257, 0.3508, 0.0642], ["Te", 0.6937, 0.0167, 0.9944], ["Te", 0.6946, 0.0187, 0.1348], ["O", 0.3501, 0.4955, 0.7248], ["Y", 0.3765, 0.6545, 0.5491], ["Y", 0.0349, 0.2842, 0.833], ["O", 0.6827, 0.2735, 0.663], ["O", 0.6935, 0.4671, 0.4662], ["Y", 0.7341, 0.7544, 0.6193], ["Y", 0.0692, 0.7988, 0.2868], ["O", 0.6298, 0.7502, 0.7954], ["Ga", 0.5566, 0.8951, 0.5885], ["O", 0.2277, 0.3748, 0.4201], ["O", 0.4706, 0.068, 0.6102], ["Ga", 0.5523, 0.2413, 0.6187], ["O", 0.9017, 0.6932, 0.2331], ["O", 0.9768, 0.8527, 0.866], ["Y", 0.1517, 0.0664, 0.8576], ["O", 0.7441, 0.3315, 0.2876], ["O", 0.0663, 0.4572, 0.8825], ["O", 0.2433, 0.2244, 0.3373], ["O", 0.3025, 0.4393, 0.8306], ["O", 0.2138, 0.2689, 0.6561], ["O", 0.6149, 0.7922, 0.5628], ["O", 0.8156, 0.8605, 0.7117], ["Ga", 0.375, 0.445, 0.469], ["O", 0.4294, 0.7604, 0.7338], ["O", 0.9739, 0.6596, 0.5459], ["Ga", 0.6475, 0.4205, 0.7801], ["Ga", 0.069, 0.7989, 0.8218], ["O", 0.9748, 0.0596, 0.8224], ["O", 0.0486, 0.4669, 0.2486], ["O", 0.9838, 0.7903, 0.763], ["Ga", 0.3202, 0.9894, 0.5749], ["Y", 0.8029, 0.1736, 0.6465], ["Y", 0.7263, 0.8391, 0.4852], ["Y", 0.2139, 0.105, 0.4989], ["Y", 0.0363, 0.1643, 0.3922], ["Y", 0.519, 0.6911, 0.275], ["O", 0.95, 0.1288, 0.6523], ["Ga", 0.5896, 0.5469, 0.3712], ["O", 0.1545, 0.0785, 0.4178], ["Y", 0.4163, 0.9366, 0.6791], ["O", 0.1913, 0.9758, 0.2485], ["O", 0.1038, 0.5413, 0.4583], ["Y", 0.782, 0.5243, 0.2836], ["O", 0.8182, 0.3656, 0.3931], ["O", 0.1057, 0.1913, 0.5425], ["Ga", 0.1625, 0.6717, 0.6277], ["O", 0.4661, 0.3713, 0.7524], ["Y", 0.1185, 0.398, 0.7008], ["O", 0.4624, 0.6183, 0.4749], ["Y", 0.0823, 0.8351, 0.6866], ["O", 0.9326, 0.8229, 0.3338], ["O", 0.6816, 0.4666, 0.3612], ["O", 0.5785, 0.0526, 0.3627], ["O", 0.675, 0.7125, 0.3955], ["O", 0.9507, 0.8429, 0.6142], ["Y", 0.9298, 0.3722, 0.3248], ["O", 0.9548, 0.6624, 0.4249], ["O", 0.8413, 0.2595, 0.8376], ["O", 0.429, 0.1563, 0.4084], ["O", 0.8996, 0.1805, 0.3447], ["Ga", 0.7516, 0.2654, 0.5207], ["O", 0.4623, 0.4115, 0.4131], ["Y", 0.5221, 0.4883, 0.6762], ["O", 0.6085, 0.8941, 0.4354], ["Y", 0.8386, 0.469, 0.6828], ["Y", 0.0343, 0.0497, 0.6065], ["O", 0.2382, 0.0861, 0.591], ["O", 0.2315, 0.8549, 0.6211], ["O", 0.6294, 0.9771, 0.6494], ["O", 0.4437, 0.3046, 0.6301], ["Y", 0.2927, 0.3459, 0.5819], ["O", 0.4006, 0.1064, 0.3099], ["Ga", 0.3302, 0.3807, 0.3634], ["Y", 0.3527, 0.8737, 0.7967], ["O", 0.7882, 0.7216, 0.529], ["O", 0.6925, 0.5589, 0.6196], ["Y", 0.967, 0.0609, 0.7286], ["O", 0.1862, 0.9087, 0.3637], ["Y", 0.4268, 0.6259, 0.7949], ["O", 0.0737, 0.4557, 0.7815], ["O", 0.3172, 0.6993, 0.8368], ["O", 0.7008, 0.5406, 0.7248], ["O", 0.0508, 0.6475, 0.8389], ["O", 0.5626, 0.2458, 0.7989], ["O", 0.4078, 0.7748, 0.6243], ["Ga", 0.1564, 0.5795, 0.8291], ["O", 0.7949, 0.397, 0.7626], ["Ga", 0.2958, 0.3448, 0.7738], ["O", 0.4625, 0.881, 0.5301], ["O", 0.2753, 0.182, 0.7974], ["O", 0.6605, 0.6212, 0.2963], ["Y", 0.6203, 0.2437, 0.3548], ["Ga", 0.038, 0.5652, 0.5202], ["O", 0.8171, 0.181, 0.5569], ["O", 0.1753, 0.6162, 0.5624], ["Ga", 0.9597, 0.7984, 0.546], ["Y", 0.7062, 0.186, 0.7735], ["Y", 0.8786, 0.4572, 0.8386], ["O", 0.746, 0.5354, 0.8313], ["O", 0.1154, 0.2591, 0.7593], ["Y", 0.7787, 0.7097, 0.7747], ["O", 0.2157, 0.7412, 0.2992], ["Ga", 0.2786, 0.1583, 0.6624], ["O", 0.9584, 0.5867, 0.322], ["Ga", 0.1264, 0.4062, 0.4671], ["O", 0.6325, 0.309, 0.5547], ["O", 0.3961, 0.5359, 0.612], ["O", 0.3366, 0.8057, 0.4106], ["Y", 0.5246, 0.2841, 0.4747], ["Ga", 0.8126, 0.5061, 0.4138], ["Y", 0.4576, 0.7164, 0.4029], ["O", 0.8792, 0.4273, 0.5256], ["O", 0.4361, 0.5472, 0.3437], ["Y", 0.7231, 0.9961, 0.3618], ["O", 0.8818, 0.9716, 0.4133], ["Ga", 0.9376, 0.1515, 0.5236], ["O", 0.8692, 0.9851, 0.5386], ["O", 0.2491, 0.4502, 0.5179], ["O", 0.2461, 0.8471, 0.7299], ["O", 0.1404, 0.5095, 0.3476], ["O", 0.3748, 0.3147, 0.5084], ["O", 0.3565, 0.0448, 0.5068], ["Ga", 0.7699, 0.7772, 0.3307], ["Ga", 0.3951, 0.6481, 0.6727], ["O", 0.012, 0.6391, 0.6586], ["O", 0.9383, 0.3635, 0.6732], ["O", 0.3337, 0.6019, 0.245], ["O", 0.7176, 0.8738, 0.2984], ["O", 0.5752, 0.6948, 0.677], ["Y", 0.7645, 0.5277, 0.5446], ["O", 0.3772, 0.1128, 0.7027], ["Ga", 0.2829, 0.0998, 0.3668], ["Y", 0.3814, 0.9099, 0.3344], ["O", 0.1621, 0.2403, 0.8868], ["O", 0.5299, 0.0018, 0.7593], ["Ga", 0.4156, 0.1978, 0.7642], ["O", 0.7956, 0.0906, 0.7357], ["O", 0.9878, 0.2465, 0.4627], ["O", 0.2182, 0.5858, 0.6689], ["O", 0.481, 0.8028, 0.3263], ["O", 0.0596, 0.9141, 0.4998], ["O", 0.6374, 0.1812, 0.4694], ["Y", 0.1214, 0.6589, 0.387], ["O", 0.2255, 0.934, 0.8368], ["Y", 0.0083, 0.871, 0.4138], ["Y", 0.4837, 0.985, 0.4596], ["O", 0.1117, 0.029, 0.6864], ["Y", 0.6435, 0.88, 0.7275], ["Ga", 0.2026, 0.5855, 0.2822], ["H", 0.3506, 0.0872, 0.2779], ["H", 0.8664, 0.7408, 0.2183], ["H", 0.0659, 0.4278, 0.2197], ["H", 0.1744, 0.0446, 0.2443], ["H", 0.1031, 0.4814, 0.917], ["H", 0.9525, 0.8093, 0.899], ["H", 0.237, 0.321, 0.8757], ["H", 0.9047, 0.9916, 0.8403]]}, "structure_after_r2scan": {"lattice_angstrom": [[12.271, 0.0, 0.0], [-6.135, 10.627, 0.0], [0.0, 0.0, 25.615]], "sites_fractional": [["Mo", 0.2145, 0.7721, 0.0604], ["Te", 0.8773, 0.4239, 0.9895], ["Te", 0.8776, 0.4256, 0.1355], ["Mo", 0.394, 0.0894, 0.0607], ["Te", 0.0454, 0.7569, 0.9883], ["Te", 0.0495, 0.7587, 0.1331], ["Mo", 0.2118, 0.271, 0.0608], ["Te", 0.8777, 0.9244, 0.9893], ["Te", 0.8792, 0.9216, 0.1348], ["Mo", 0.392, 0.5891, 0.0624], ["Te", 0.0403, 0.2554, 0.991], ["Te", 0.0454, 0.2566, 0.1343], ["Mo", 0.5313, 0.909, 0.0623], ["Te", 0.2135, 0.5905, 0.9982], ["Te", 0.213, 0.5923, 0.1275], ["Mo", 0.5289, 0.4082, 0.0608], ["Te", 0.213, 0.0901, 0.996], ["Te", 0.2139, 0.0918, 0.1248], ["Mo", 0.7119, 0.769, 0.0617], ["Te", 0.3772, 0.424, 0.9879], ["Te", 0.3771, 0.4221, 0.1349], ["Mo", 0.889, 0.0887, 0.063], ["Te", 0.545, 0.7557, 0.9894], ["Te", 0.5458, 0.7552, 0.135], ["Mo", 0.7112, 0.271, 0.0621], ["Te", 0.3814, 0.9234, 0.9877], ["Te", 0.3779, 0.9232, 0.1346], ["Mo", 0.8921, 0.5911, 0.0618], ["Te", 0.5462, 0.2572, 0.9881], ["Te", 0.5437, 0.2566, 0.1343], ["Mo", 0.033, 0.9109, 0.061], ["Te", 0.7113, 0.5896, 0.9964], ["Te", 0.7095, 0.5873, 0.1262], ["Mo", 0.0308, 0.4116, 0.0628], ["Te", 0.7107, 0.0896, 0.9976], ["Te", 0.7099, 0.0903, 0.1276], ["O", 0.3265, 0.4904, 0.7211], ["Y", 0.3614, 0.6349, 0.5503], ["Y", 0.022, 0.2674, 0.8306], ["O", 0.6668, 0.2451, 0.6763], ["O", 0.6832, 0.4393, 0.4765], ["Y", 0.7421, 0.7396, 0.6323], ["Y", 0.0703, 0.7561, 0.2865], ["O", 0.6193, 0.7388, 0.7982], ["Ga", 0.5637, 0.8735, 0.5922], ["O", 0.2213, 0.3538, 0.4247], ["O", 0.4657, 0.048, 0.6098], ["Ga", 0.5482, 0.2177, 0.6261], ["O", 0.8949, 0.6573, 0.2335], ["O", 0.9447, 0.8236, 0.8578], ["Y", 0.1313, 0.0432, 0.8553], ["O", 0.744, 0.3231, 0.298], ["O", 0.0654, 0.4354, 0.8864], ["O", 0.2391, 0.2446, 0.3369], ["O", 0.2769, 0.4219, 0.8254], ["O", 0.1943, 0.2333, 0.6495], ["O", 0.6324, 0.7754, 0.5746], ["O", 0.8104, 0.8428, 0.7166], ["Ga", 0.3749, 0.4344, 0.4673], ["O", 0.4205, 0.7499, 0.7321], ["O", 0.9764, 0.6435, 0.5543], ["Ga", 0.6509, 0.4121, 0.7872], ["Ga", 0.0539, 0.7718, 0.8225], ["O", 0.9616, 0.0454, 0.8178], ["O", 0.0627, 0.4466, 0.2451], ["O", 0.9691, 0.746, 0.7617], ["Ga", 0.3159, 0.9747, 0.5742], ["Y", 0.7961, 0.157, 0.6457], ["Y", 0.7018, 0.8004, 0.494], ["Y", 0.2109, 0.0893, 0.4954], ["Y", 0.0382, 0.1457, 0.3843], ["Y", 0.5347, 0.6805, 0.2781], ["O", 0.9156, 0.0779, 0.6457], ["Ga", 0.6023, 0.5339, 0.3756], ["O", 0.1699, 0.062, 0.4112], ["Y", 0.407, 0.9131, 0.679], ["O", 0.1586, 0.9421, 0.253], ["O", 0.1145, 0.5201, 0.4535], ["Y", 0.7856, 0.5201, 0.2979], ["O", 0.8427, 0.3549, 0.3989], ["O", 0.1021, 0.1699, 0.5379], ["Ga", 0.1363, 0.6544, 0.6157], ["O", 0.4163, 0.3401, 0.7412], ["Y", 0.103, 0.4193, 0.7067], ["O", 0.4644, 0.6103, 0.4794], ["Y", 0.0773, 0.8159, 0.6884], ["O", 0.9082, 0.7375, 0.34], ["O", 0.7091, 0.4675, 0.3778], ["O", 0.5667, 0.0432, 0.3691], ["O", 0.6736, 0.6983, 0.4018], ["O", 0.952, 0.8291, 0.6138], ["Y", 0.9321, 0.3548, 0.3212], ["O", 0.9775, 0.6337, 0.4411], ["O", 0.8316, 0.2457, 0.8351], ["O", 0.4534, 0.1977, 0.4093], ["O", 0.8945, 0.1604, 0.3411], ["Ga", 0.7646, 0.2578, 0.5196], ["O", 0.4495, 0.4246, 0.404], ["Y", 0.5086, 0.4715, 0.6759], ["O", 0.6327, 0.8943, 0.4323], ["Y", 0.8199, 0.4574, 0.684], ["Y", 0.034, 0.0339, 0.6042], ["O", 0.2375, 0.0709, 0.5877], ["O", 0.2241, 0.8387, 0.6199], ["O", 0.6233, 0.9643, 0.6522], ["O", 0.444, 0.2887, 0.6277], ["Y", 0.2877, 0.3288, 0.5804], ["O", 0.3506, 0.0704, 0.318], ["Ga", 0.2999, 0.4088, 0.359], ["Y", 0.3462, 0.8637, 0.7988], ["O", 0.7874, 0.6961, 0.5299], ["O", 0.7048, 0.5399, 0.6305], ["Y", 0.962, 0.0514, 0.7242], ["O", 0.1638, 0.8243, 0.3652], ["Y", 0.4165, 0.611, 0.7922], ["O", 0.0571, 0.4557, 0.7871], ["O", 0.3159, 0.6887, 0.8369], ["O", 0.6707, 0.5239, 0.735], ["O", 0.049, 0.6348, 0.8513], ["O", 0.5467, 0.2408, 0.7964], ["O", 0.4092, 0.7619, 0.6226], ["Ga", 0.1549, 0.5682, 0.8382], ["O", 0.7908, 0.3928, 0.7644], ["Ga", 0.2686, 0.3252, 0.7686], ["O", 0.4936, 0.8614, 0.5271], ["O", 0.2512, 0.1594, 0.796], ["O", 0.6301, 0.5696, 0.3036], ["Y", 0.6432, 0.2452, 0.3722], ["Ga", 0.0391, 0.5756, 0.5037], ["O", 0.8302, 0.1748, 0.5552], ["O", 0.1768, 0.6271, 0.5493], ["Ga", 0.9589, 0.7816, 0.5454], ["Y", 0.6949, 0.1769, 0.7673], ["Y", 0.8792, 0.4432, 0.8406], ["O", 0.7473, 0.5235, 0.8387], ["O", 0.0951, 0.2542, 0.7523], ["Y", 0.7719, 0.6996, 0.7828], ["O", 0.2324, 0.7138, 0.2952], ["Ga", 0.2722, 0.1386, 0.6608], ["O", 0.9787, 0.5588, 0.323], ["Ga", 0.1172, 0.3788, 0.4698], ["O", 0.653, 0.2909, 0.5653], ["O", 0.3941, 0.5183, 0.6121], ["O", 0.3529, 0.7928, 0.4116], ["Y", 0.5218, 0.2562, 0.4901], ["Ga", 0.8242, 0.4786, 0.4323], ["Y", 0.4754, 0.7106, 0.4034], ["O", 0.8812, 0.424, 0.5106], ["O", 0.414, 0.5691, 0.342], ["Y", 0.7075, 0.9808, 0.3535], ["O", 0.9064, 0.9405, 0.3916], ["Ga", 0.9333, 0.1274, 0.5186], ["O", 0.8669, 0.9612, 0.528], ["O", 0.2423, 0.4333, 0.5205], ["O", 0.24, 0.8328, 0.7319], ["O", 0.1631, 0.4704, 0.3414], ["O", 0.3719, 0.3014, 0.5057], ["O", 0.3639, 0.0334, 0.5056], ["Ga", 0.8001, 0.796, 0.3501], ["Ga", 0.3847, 0.632, 0.6709], ["O", 0.0012, 0.6181, 0.6603], ["O", 0.9218, 0.3497, 0.672], ["O", 0.3569, 0.5917, 0.2366], ["O", 0.733, 0.8489, 0.3005], ["O", 0.5681, 0.6784, 0.6815], ["Y", 0.7681, 0.5119, 0.552], ["O", 0.3706, 0.0954, 0.7014], ["Ga", 0.3146, 0.1588, 0.3684], ["Y", 0.3776, 0.8932, 0.3365], ["O", 0.1405, 0.2159, 0.8853], ["O", 0.5222, 0.9898, 0.7605], ["Ga", 0.3971, 0.1857, 0.7618], ["O", 0.791, 0.0818, 0.7343], ["O", 0.9821, 0.2185, 0.4574], ["O", 0.2066, 0.5741, 0.6544], ["O", 0.5121, 0.8201, 0.326], ["O", 0.0658, 0.8924, 0.4979], ["O", 0.6436, 0.1723, 0.4694], ["Y", 0.1356, 0.6292, 0.3825], ["O", 0.2061, 0.9127, 0.8377], ["Y", 0.0289, 0.8423, 0.4115], ["Y", 0.5004, 0.9676, 0.4599], ["O", 0.1044, 0.0083, 0.6863], ["Y", 0.637, 0.8679, 0.7302], ["Ga", 0.2234, 0.5613, 0.2761], ["H", 0.2837, 0.0366, 0.2907], ["H", 0.8639, 0.714, 0.226], ["H", 0.0741, 0.3981, 0.2182], ["H", 0.1551, 0.0029, 0.2305], ["H", 0.0977, 0.4523, 0.9216], ["H", 0.9145, 0.7806, 0.8908], ["H", 0.2171, 0.2963, 0.8781], ["H", 0.8838, 0.9811, 0.833]]}, "definitions": "The barrier for holes is the channel's valence edge less the insulator's, and that for electrons is the insulator's conduction edge less the channel's. By our own rule, the glass's valence edge passes over one filled level for every 20 anions, which in oxides usually puts it 0.2 to 0.7 eV under the highest, and with nitrogen can put it further. Its conduction edge passes over up to as many empty levels that are spread over fewer than ten atoms.", "run_times": ["r²SCAN and HSE06 on the channel in our DFT code, 2 runs (3 to 12 atoms): 17 to 235 s each on 16 vCPUs (AMD EPYC, Intel Xeon).", "melt, quench and vibrations of the glass with PET-MAD, 6 runs (105 atoms): 2,072 to 2,583 s each on 4 vCPUs (AMD EPYC).", "r²SCAN relaxation of the glass in our DFT code, 6 runs (105 atoms): 153 to 570 s each on 16 vCPUs (AMD EPYC, Intel Xeon).", "levels of the glass in our DFT code, once with HSE06 and twice with dielectric-dependent PBE0, 6 runs (105 atoms): 259 to 563 s each on 16 vCPUs (AMD EPYC, Intel Xeon).", "melt and quench of the film with PET-MAD, 16 runs (157 atoms): 2,466 to 3,402 s each on 4 vCPUs (AMD EPYC).", "relaxation of the sheet on the film with PET-MAD and D3, 16 runs (193 atoms): 459 to 888 s each on 4 vCPUs (AMD EPYC, Intel Xeon).", "r²SCAN+rVV10 relaxation of the stack in our DFT code, 15 runs (193 atoms): 101 to 223 s each on 16 vCPUs (AMD EPYC, Intel Xeon).", "r²SCAN+rVV10 relaxation of the stack in our DFT code, with no result as it stopped with an error, 2 runs: 400 to 484 s each on 16 vCPUs (AMD EPYC)."]}